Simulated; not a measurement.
{"formula": "Y2IrGa", "space_group": "P4/mmm", "property": "plasma frequency and Fermi velocity", "method": {"name": "r²SCAN", "program": "The DFT code and BoltzTraP2 26.3.1", "known_error": "In our tests on 28 metals, its plasma frequencies missed the measured ones by 13% in the median and were mostly too high, most of all in the magnets Fe and FeSn, at 1.7 and 2.6 times the measured."}, "notes": ["BoltzTraP2 interpolated the bands from 231 irreducible k-points. The sums over the Fermi surface are at 300 K, without spin–orbit coupling. The plasma frequency is Drude's, unscreened. All electrons are taken to have one mean free path λ, which isn't calculated. Correlations that make electrons heavier are left out."], "values": {"plasma_frequency_eV": 4.89, "rms_fermi_velocity_1e5_m_per_s": 6.77, "resistivity_times_mean_free_path_1e-16_ohm_m2": 14.3, "lowest_plasma_frequency_eV": 4.87, "highest_plasma_frequency_eV": 4.93, "resistivity_times_mean_free_path_along_best_axis_1e-16_ohm_m2": 13.6, "resistivity_times_mean_free_path_along_worst_axis_1e-16_ohm_m2": 14.6}, "structure": {"cell": {"a": 4.894, "c": 3.534}, "sites": [["Y", "2e", 0, 0.5, 0.5], ["Ir", "1a", 0, 0, 0], ["Ga", "1c", 0.5, 0.5, 0]], "relaxed_in": "r²SCAN", "starting_structure": "a calculated one from the Alexandria database"}, "ground_state": {"method": "r²SCAN", "program": "dft", "energy_above_hull_meV_per_atom": 108, "magnetic_order": "none"}, "notes_on_the_results": {"notes": ["The plasma frequency is 4.87 eV in the ab plane and 4.93 along c, with a root mean square of 4.89. On their own k-mesh, these sums have 0.42 states per eV and atom at the Fermi level.", "The resistivity times λ is 14.6 × 10⁻¹⁶ Ω m² in the ab plane and 13.6 along c, with a harmonic mean of 14.3.", "The remaining notes are on the crystal's structure and ground state.", "Another structure of this formula, one from Alexandria in space group P2_1/m, lies 72 meV per atom below the crystal."]}, "run_times": {"this_property": ["r²SCAN single point with band energies, 3 runs (4 atoms, 504 k-points): from 10 s (bands at 100 k-points) to 18 s (bands at 231 k-points) on 4 vCPUs (Intel Xeon), summing to 40 s.", "BoltzTraP2, band interpolation and Boltzmann transport, 2 runs (4 atoms, 4 bands): 7 s (231 irreducible k-points) and 9 s (100 irreducible k-points) on 4 vCPUs (AMD EPYC).", "Together these used 3.7 vCPU-minutes."]}}